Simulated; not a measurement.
{"formula": "Sc5CrRu6", "space_group": "Immm", "property": "magnetic ordering temperature, exchange couplings and magnons", "method": {"name": "r²SCAN linear response, with a classical Monte Carlo", "program": "The DFT code and UppASD 6.0.2"}, "notes": ["The spins are turned slightly, with all the electrons free to relax, and the energy is mapped on E = −Σ J e·e over pairs of unit vectors, so a positive J favours parallel spins.", "The Curie–Weiss temperature is much rougher than an ordering temperature, and can have the wrong sign where couplings compete.", "A coupling's neighbours are the number of such pairs that an atom of its first site has, on average.", "An element's sites are numbered as they come in the structure.", "The remaining notes are on the crystal's structure and ground state.", "r²SCAN puts the magnetic metals Cr, Fe and Co too low in energy beside many of their compounds, so one that has been made can seem unstable, most of all where that element is among its competing phases.", "r²SCAN can give a metal moments that are too large, or that the real one lacks, and can choose the wrong order."], "caution": "Some of these results are doubtful; see the notes after them.", "structure": {"cell": {"a": 4.46, "b": 6.316, "c": 13.368}, "sites": [["Sc", "2a", 0, 0, 0], ["Sc", "4i", 0, 0, 0.3351], ["Sc", "4j", 0.5, 0, 0.1667], ["Cr", "2d", 0.5, 0, 0.5], ["Ru", "4h", 0, 0.2384, 0.5], ["Ru", "8l", 0, 0.2562, 0.1609]], "relaxed_in": "r²SCAN", "starting_structure": "a calculated one from the Alexandria database"}, "values": {"curie_temperature_K": 135, "mean_field_temperature_K": 158, "curie_weiss_temperature_K": 158, "model_keeps_the_order": true, "magnon_bandwidth_meV": 101, "mean_spins_with_what_they_induce_μB": {"Cr": 1.38}, "chief_couplings": [{"pair": "Cr–Cr", "distance_Å": 4.46, "neighbours": 2, "J_meV": 2.54}, {"pair": "Cr–Cr", "distance_Å": 6.32, "neighbours": 2, "J_meV": 7.44}, {"pair": "Cr–Cr", "distance_Å": 7.73, "neighbours": 8, "J_meV": 0.47}, {"pair": "Cr–Cr", "distance_Å": 7.73, "neighbours": 4, "J_meV": -0.24}, {"pair": "Cr–Cr", "distance_Å": 8.92, "neighbours": 2, "J_meV": -1.7}, {"pair": "Cr–Cr", "distance_Å": 11.81, "neighbours": 8, "J_meV": 0.5}, {"pair": "Cr–Cr", "distance_Å": 12.63, "neighbours": 2, "J_meV": 2.04}, {"pair": "Cr–Cr", "distance_Å": 13.38, "neighbours": 24, "J_meV": {"from": -0.18, "to": 1.57}}]}, "ground_state": {"method": "r²SCAN", "program": "dft", "energy_above_hull_meV_per_atom": 26, "magnetic_order": "ferromagnetic"}, "notes_on_the_results": {"notes": ["In this calculation it is a metal. The moments on Ru1 (0.20 μB) and Ru2 (0.15 μB) count as induced, and not as spins. Induced moments are by Hirshfeld's partitioning.", "All of one atom's couplings add up to: Cr +40.9 meV. The model fades them out between 12 and 24 Å, and each sum is of the faded ones, though the chief couplings are given whole.", "In the model this order is stable against every small turn, so no spiral, canting or other order lies lower.", "The magnons are from linear spin-wave theory without anisotropy, and the stiffness D of ħω = Dq² is 901 meV Å², the geometric mean of three principal values that run from 690 to 1300. That is an exchange stiffness A of 2.6 pJ/m. But the long waves depend too much on distant couplings for that to be given as a value. The higher magnons would be broadened by the electrons' spin flips.", "The response is on a k-mesh of 576 points, with a smearing of 0.1 eV.", "A metal's distant couplings converge slowly. In our test on 142 metals of up to 16 atoms, by the force theorem, a k-mesh 1.5 times as fine, with the couplings faded out by 36 Å, changed the mean-field temperature by a median 1%. It changed those stiffnesses and magnon speeds that we would give as values by a median 3%, and one in ten by over 14%, and it reversed the order's stability against small turns in 9 of the metals."]}, "run_times": {"this_property": ["r²SCAN single point (12 atoms, 72 k-points, spin-polarised, light settings): 11 s on 4 vCPUs (Intel Xeon).", "r²SCAN single point with exchange couplings (12 atoms, 576 k-points, spin-polarised): 6.0 min on 16 vCPUs (Intel Xeon).", "UppASD, classical Heisenberg Monte Carlo temperature scan with the model's ground state and spin waves (1 spin and 159 couplings per cell, supercells of some thousands of spins): 3.6 min on 2 vCPUs (AMD EPYC).", "Together these used 1.7 vCPU-hours."]}}